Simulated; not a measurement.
{"formula": "Ba3SnS4", "space_group": "Pmm2", "property": "refractive index and optical absorption", "method": {"name": "r²SCAN+rVV10 by independent particles, moved to HSE06's gap, without excitons, local fields, phonons or spin–orbit coupling", "program": "dft", "known_error": "In our tests on 54 crystals with direct gaps over 1.2 eV, it missed the refractive index measured below the gap by 3% on average, while Abbe numbers were about a quarter too high, and absorption near the edge was often only half the measured."}, "notes": ["The onsets share the error of HSE06's gap. In our tests on 150 semiconductors to which it gave 1 to 4 eV, HSE06 missed the measured gap by 0.3 eV on average, and was up to about 1 eV too narrow in ionic ones.", "Coordinates of k are in the reciprocal axes of the conventional cell."], "caution": "Some of these results are doubtful; see the notes after them.", "structure": {"cell": {"a": 4.433, "b": 12.254, "c": 4.528}, "sites": [["Ba", "1a", 0, 0, 0], ["Ba", "2h", 0.5, 0.2626, 0.5027], ["Sn", "1b", 0, 0.5, 0.9447], ["S", "1c", 0.5, 0, 0.4981], ["S", "1d", 0.5, 0.5, 0.2713], ["S", "2g", 0, 0.2591, 1.0041]], "relaxed_in": "r²SCAN+rVV10", "starting_structure": "a calculated one from the Open Quantum Materials Database"}, "values": {"refractive_index_at_long_wavelengths": 2.5, "electronic_permittivity": 6.26, "refractive_index_at_589_nm": 2.59, "refractive_index_at_589_nm_by_polarisation": {"along a": 2.69, "along b": 2.69, "along c": 2.38}, "birefringence_at_long_wavelengths": 0.179, "birefringence_at_589_nm": 0.311, "abbe_number": null, "onset_of_direct_absorption_at_1_per_μm_eV": 1.3, "onset_above_band_gap_eV": 0.01, "onset_of_direct_absorption_at_10_per_μm_eV": 3.05, "direct_absorption_at_589_nm_per_μm": 4.5, "efficiency_of_an_ideal_solar_cell_0.5_μm_thick_by_direct_absorption_percent": 32.3}, "ground_state": {"method": "r²SCAN+rVV10", "program": "dft", "energy_above_hull_meV_per_atom": 53, "magnetic_order": "none"}, "notes_on_the_results": {"notes": ["Every transition is moved up by 0.30 eV, which makes the least direct gap 1.29 eV, as in HSE06. That is also its band gap.", "The transition across r²SCAN+rVV10's least direct gap, at the zone-boundary point k = (0, 0.5, 0.5), is weak: its Kane energy 2|p|²/m is 0.98 eV, as a mean over polarisations (0.00 along a, 0.00 along b and 2.9 along c). The first transition at that point whose mean Kane energy is 1 eV or more lies 1.93 eV higher.", "Some polarisation reaches 1 per μm at 1.29 eV, and at 2.89 eV all of them do, a spread of 1.60 eV. By axis, it is first reached at 1.32 eV along a, 2.89 eV along b and 1.29 eV along c.", "Up to 8 eV, the mean ε₂, smoothed by 0.1 eV, has peaks of 1.6 at 1.6 eV, 6.6 at 3.9 eV, 6.6 at 4.7 eV and 6.2 at 7.2 eV.", "Light of 589 nm lies above the direct gap, so the index there is the real part of a complex one, which we haven't tested and which can change fast with the wavelength. The mean index rises by 0.1790 from 656 to 486 nm, for an Abbe number of 8.9, which doesn't count, since the crystal absorbs at or near those wavelengths.", "Sunlight (AM1.5G) offers 36.0 mA/cm² above the band gap of 1.29 eV, of which a film 500 nm thick on a mirror, with no reflection at its front, absorbs 35.3. With only the radiative loss of a perfect absorber with that gap, a film's efficiency would be 32.3%.", "The remaining notes are on the crystal's structure and ground state.", "Learned potentials relaxed some other structures of this formula and put them higher, and DFT didn't calculate them, so one may still be lower.", "At its size, the gap in r²SCAN+rVV10 is typically 20 to 40% too narrow, by our tests, and can be under half the real one."]}, "run_times": {"this_property": ["HSE06 single point with band energies (8 atoms, 72 k-points, bands at 3 k-points): 21 s on 16 vCPUs (AMD EPYC).", "r²SCAN+rVV10 single point with independent-particle optics (8 atoms, 128 k-points, 93 bands, k·p interpolation between the k-points): 66 s on 4 vCPUs (AMD EPYC).", "r²SCAN+rVV10 single point with independent-particle optics (8 atoms, 128 k-points, 1 k-point for the optics, 29 empty bands): 36 s on 4 vCPUs (AMD EPYC).", "Together these used 12 vCPU-minutes."]}}